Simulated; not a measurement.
{"formula": "NaEuPO4", "space_group": "Cmcm", "property": "relaxed structure and formation energy", "method": {"name": "r²SCAN", "program": "dft", "known_error": "On oxides and halides in our tests, it missed measured formation enthalpies by 0.07 eV per atom and volumes by 1% on average. Its competing phases and elements may have used any of our builds. Put on one zero, their energies agreed within 0.13 meV per atom in nine of ten, but about one magnetic run in fifty ended in another state."}, "notes": ["A learned potential took the relaxation's first steps, and DFT finished it. No distortion of lower symmetry was looked for, except any that an order of spins or orbitals brings, so the crystal may be unstable against one.", "The hull is built from a list of measured and predicted phases of these elements, in the same method. Most of those were relaxed by a learned potential and then loosely by DFT, which in a few left the potential's cell as it was.", "A label such as O1 counts that element's sites, in the structure's order.", "The formation energy is relative to bcc Na, distorted bcc Eu (antiferromagnetic in r²SCAN), black P (measured enthalpies usually start from red P or else from white P, which lies higher) and O₂ molecules.", "r²SCAN can make the volume of a compound of divalent Eu 5% too small.", "r²SCAN can choose the wrong magnetic order, or give one to a crystal that really has none."], "caution": "Some of these results are doubtful; see the notes after them.", "values": {"formation_energy_eV_per_atom": -2.77, "energy_above_hull_meV_per_atom": 58, "cohesive_energy_eV_per_atom": 5.34, "band_gap_eV": 0.27, "gap_is_direct": true, "least_direct_gap_eV": 0.27, "density_g_per_cm3": 4.58, "volume_Å3_per_atom": 13.97, "magnetic_order": "ferromagnetic", "kind_of_order_is_decided_in_this_method": false, "net_moment_μB_per_formula_unit": 7.0, "dimensions_of_bonding": 3, "is_polar": false, "nearest_neighbours_Å": {"P–O": 1.53, "Na–O": 2.41, "Eu–O": 2.47}, "neighbours": {"Na": "6 O (2 at 2.41, 2 at 2.44 and 2 at 3.05 Å) [4 more O at 3.27 Å]", "Eu": "6 O (2 at 2.47 and 4 at 2.50 Å) [EuO₆ octahedron, angles 83 to 97°]", "P": "4 O (2 at 1.53 and 2 at 1.56 Å)", "O1": "1 P at 1.53 Å, 1 Na at 2.44 Å and 1 Eu at 2.47 Å", "O2": "1 P at 1.56 Å, 2 Na at 2.41 and 3.05 Å and 2 Eu at 2.50 Å"}, "shortest_distances_of_other_pairs_Å": {"Na–P": 2.99, "Na–Eu": 3.49, "Eu–Eu": 3.64}, "lowest_mixture_of_other_formulas": [{"formula": "Eu5O(PO4)3", "space_group": "P6_3/m", "share_of_atoms": 0.6, "formation_energy_eV_per_atom": -3.148, "structure_is_from": "the Materials Project"}, {"formula": "Na3PO4", "space_group": "P-42_1c", "share_of_atoms": 0.311, "formation_energy_eV_per_atom": -2.371, "structure_is_from": "the Materials Project"}, {"formula": "Na4P2O7", "space_group": "P2_12_12_1", "share_of_atoms": 0.083, "formation_energy_eV_per_atom": -2.422, "structure_is_from": "the Materials Project"}, {"formula": "NaP7", "space_group": "I4_1/acd", "share_of_atoms": 0.006, "formation_energy_eV_per_atom": -0.208, "structure_is_from": "the Materials Project"}], "energy_above_that_mixture_meV_per_atom": 58}, "structure": {"cell": {"a": 5.823, "b": 9.228, "c": 7.28}, "sites": [["Na", "4c", 0, 0.3225, 0.25], ["Eu", "4a", 0, 0, 0], ["P", "4c", 0, 0.6464, 0.25], ["O", "8f", 0, 0.2606, 0.5758], ["O", "8g", 0.2154, 0.5455, 0.25]], "relaxed_in": "r²SCAN", "before_relaxation": {"source": "a calculated one from the Open Quantum Materials Database", "space_group": "Cmcm", "cell": {"a": 5.686, "b": 9.049, "c": 7.139}, "sites": [["Na", "4c", 0, 0.3176, 0.25], ["Eu", "4a", 0, 0, 0], ["P", "4c", 0, 0.6471, 0.25], ["O", "8f", 0, 0.257, 0.572], ["O", "8g", 0.2223, 0.5441, 0.25]]}}, "notes_on_the_results": {"notes": ["Through its 6 O, Na shares faces with 2 Eu, an edge with 1 P, and corners with 4 Na (Na–O–Na 178°), 4 Eu and 4 P. Through its 6 O, Eu shares faces with 2 Na, edges with 2 Eu, and corners with 4 Na and 6 P. Through its 4 O, P shares an edge with 1 Na, and corners with 4 Na and 6 Eu.", "Another structure of this formula, one built by analogy with a form of NaSrPO₄, in space group Pnma, lies 40 meV per atom below the crystal. That structure has a formation energy of −2.810 eV per atom and 13.2 Å³ per atom, and is listed with 28 atoms in its primitive cell. On its own mesh of k-points, that structure's gap is 0.4 eV in r²SCAN (a full calculation may find another magnetic order, and a gap that differs by about 1 eV).", "The magnetic order is undecided, since the lowest states are too close to rank with confidence.", "The gap depends on the order: in r²SCAN and on the same k-points, another state, with opposed spins and no net moment, has a gap that is 0.11 eV wider.", "The band gap is direct, at Γ. Both edges of the gap belong to the majority spin. The valence bands are as high at a point near k = (0.25, 0, 0), to within 0.01 eV. r²SCAN puts europium's filled 4f states too high, so the real gap may be much wider than r²SCAN's. Here k is in the reciprocal axes of the conventional cell."]}, "run_times": {"relaxation_and_ground_state": ["The learned potential PET-OMat, first guess at the structure, which DFT may not use (14 atoms): 10 s on 4 vCPUs (AMD EPYC).", "r²SCAN single point, 7 runs (14 atoms, spin-polarised): from 23 s (48 k-points) to 29 s (144 k-points, light settings) on 4 vCPUs (Intel Xeon), summing to 3.0 min.", "r²SCAN single point, 10 runs (spin-polarised): from 12 s to 26 s (both of those: 28 atoms, 48 k-points, light settings) on 16 vCPUs, summing to 3.0 min.", "r²SCAN relaxation (14 atoms, 96 k-points, spin-polarised, 5 steps): 13 s on 16 vCPUs (Intel Xeon).", "r²SCAN single point with band energies, 2 runs (14 atoms, 192 k-points, spin-polarised): 17 s (bands at 22 k-points) and 1.8 min (bands at 124 k-points) on 16 vCPUs (Intel Xeon).", "Together these used 98 vCPU-minutes."]}}